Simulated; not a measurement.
{"formula": "TlUBr6", "space_group": "Cc", "property": "electric field gradients and quadrupole couplings", "method": {"name": "r²SCAN+rVV10", "program": "dft", "known_error": "In our tests on 74 crystals, none a known magnet or with a U, 83 quadrupole couplings lay typically 10% from the measured ones, but small ones can be far off, and in four salts with nearly degenerate d orbitals Fe's Mössbauer splittings were mostly 1.6 to 3 times too large."}, "notes": ["The gradients are for atoms at rest. Vzz is the tensor's principal value of largest size. A coupling is the size of eQVzz/h, for the isotope's tabulated quadrupole moment Q (Stone, IAEA, INDC(NDS)-0833, 2021). A site's number counts its element's sites in the structure's order.", "Spin–orbit coupling is left out, which can move the gradients at and beside Tl and U. In our tests it moved some heavy elements' by next to nothing, and Bi's in Bi₂Se₃ by over half.", "We haven't compared a gradient at Tl with measurement, so the known error doesn't cover it.", "The gradients are those of the magnetic state, whose order, uneven filling of the orbitals or slight distortion can give a site a gradient or an asymmetry that the structure's symmetry forbids. Where it makes a site's atoms differ, the largest is given. An NQR line leaves out the hyperfine field of that order, which would split it.", "The remaining notes are on the crystal's structure and ground state.", "A partly filled 5f shell has several states in r²SCAN, and a calculation can end in one that is up to 0.1 eV per atom above the lowest, with another gap and another ranking of the magnetic orders.", "The ground state's moments on uranium are the spins alone, without the orbital moments that spin–orbit coupling brings. The real moments on uranium, and their order, may be quite different, or they may vanish.", "r²SCAN puts the filled 5f levels of uranium too high and the empty ones too low, so the real gap may be much wider than r²SCAN's, as it was by 1.5 to 2 eV in our tests of three dioxides.", "With spin–orbit coupling a gap in r²SCAN+rVV10 is usually too narrow, so it needn't be nearer the real one than the gap without.", "r²SCAN+rVV10 can choose the wrong magnetic order, or give one to a crystal that really has none."], "caution": "Some of these results are doubtful; see the notes after them.", "values": {"sites": {"Tl": {"Vzz_1e21_V_per_m2": 4.33, "asymmetry": 0.37}, "U": {"Vzz_1e21_V_per_m2": null}, "Br1": {"Vzz_1e21_V_per_m2": -9.83, "asymmetry": 0.97, "Vzz_axis": "at 90° to its shortest bond (to U)", "isotope": "79Br", "quadrupole_coupling_size_MHz": 73.4, "highest_NQR_line_MHz": 42.0}, "Br2": {"Vzz_1e21_V_per_m2": 9.42, "asymmetry": 0.99, "isotope": "79Br", "quadrupole_coupling_size_MHz": 70.3, "highest_NQR_line_MHz": 40.5}, "Br3": {"Vzz_1e21_V_per_m2": 9.63, "asymmetry": 0.93, "Vzz_axis": "towards a neighbouring U", "isotope": "79Br", "quadrupole_coupling_size_MHz": 71.9, "highest_NQR_line_MHz": 40.8}, "Br4": {"Vzz_1e21_V_per_m2": 10.0, "asymmetry": 0.83, "Vzz_axis": "towards a neighbouring U", "isotope": "79Br", "quadrupole_coupling_size_MHz": 74.7, "highest_NQR_line_MHz": 41.4}, "Br5": {"Vzz_1e21_V_per_m2": 9.16, "asymmetry": 0.8, "Vzz_axis": "towards a neighbouring U", "isotope": "79Br", "quadrupole_coupling_size_MHz": 68.4, "highest_NQR_line_MHz": 37.7}, "Br6": {"Vzz_1e21_V_per_m2": 9.03, "asymmetry": 0.84, "Vzz_axis": "towards a neighbouring U", "isotope": "79Br", "quadrupole_coupling_size_MHz": 67.4, "highest_NQR_line_MHz": 37.4}}}, "structure": {"cell": {"a": 7.482, "b": 12.94, "c": 12.617, "beta": 102.5}, "sites": [["Tl", "4a", 0, 0.0947, 0], ["U", "4a", 0.0284, 0.4269, 0.0876], ["Br", "4a", 0.0525, 0.4029, 0.4694], ["Br", "4a", 0.1984, 0.3174, 0.9566], ["Br", "4a", 0.2048, 0.1211, 0.4572], ["Br", "4a", 0.3576, 0.4688, 0.2181], ["Br", "4a", 0.3538, 0.0453, 0.2061], ["Br", "4a", 0.4878, 0.242, 0.703]], "relaxed_in": "r²SCAN+rVV10", "starting_structure": "a guess, made by putting other elements into another crystal's structure, and relaxing or resizing it with learned potentials"}, "ground_state": {"method": "r²SCAN+rVV10", "program": "dft", "energy_above_hull_meV_per_atom": 0, "magnetic_order": "antiferromagnetic", "kind_of_order_is_decided_in_this_method": false}, "notes_on_the_results": {"notes": ["In 10²¹ V/m², Vzz comes out as +3.69 (asymmetry 0.70) at U. That isn't given as a value, since the f shell may be partly filled, and this calculation can't be relied on for which of its orbitals are filled.", "By Löwdin's projections, Br1's p orbital along the axis of Vzz holds 1.80 electrons, and the two across it 1.69 each on average; Br3's p orbital along the axis of Vzz holds 1.65 electrons, and the two across it 1.77 each on average; Br4's p orbital along the axis of Vzz holds 1.65 electrons, and the two across it 1.78 each on average. These counts move charge from anions to cations, so they compare only between sites with like neighbours, and to about 0.03 electron. In our tests an imbalance of under 0.2 electron followed the gradient poorly.", "Where the asymmetry is near 1, Vzz's sign and axis say little.", "The remaining notes are on the crystal's structure and ground state.", "The crystal's relaxation moved far from the starting structure.", "The crystal's strongest bonds, judged by their lengths, formed layers before its relaxation, and now form a three-dimensional network.", "The magnetic order is undecided, since the lowest states are too close to rank with confidence."]}, "run_times": {"this_property": ["r²SCAN+rVV10 single point with electric field gradients (16 atoms, 63 k-points, spin-polarised): 2.4 min on 16 vCPUs (Intel Xeon).", "r²SCAN+rVV10 single point (16 atoms, 63 k-points, spin-polarised): 2.0 min on 16 vCPUs (Intel Xeon).", "Together these used 71 vCPU-minutes."]}}